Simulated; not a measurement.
{"formula": "HgRh2S4", "space_group": "Fd-3m", "property": "relaxed structure and formation energy", "method": {"name": "r²SCAN", "program": "dft", "known_error": "On compounds other than oxides and halides in our tests, it missed measured formation enthalpies by 0.06 eV per atom and volumes by 1.6% on average. Its competing phases and elements may have used any of our builds. Put on one zero, their energies agreed within 0.13 meV per atom in nine of ten, but about one magnetic run in fifty ended in another state."}, "notes": ["A learned potential took the relaxation's first steps, and DFT finished it. No distortion of lower symmetry was looked for, except any that an order of spins or orbitals brings, so the crystal may be unstable against one.", "The values with spin–orbit coupling rest on a further run, with no atom moved. All the others leave it out.", "The hull is built from a list of measured and predicted phases of these elements, in the same method. Most of those were relaxed by a learned potential and then loosely by DFT, which in a few left the potential's cell as it was.", "In our tests the cohesive energies of 22 transition metals missed by 0.4 eV per atom on average, and a compound carries its elements' errors in proportion.", "Our list of phases has no other structure of this formula, so none was compared."], "caution": "Some of these results are doubtful; see the notes after them.", "values": {"formation_energy_eV_per_atom": -0.542, "energy_above_hull_meV_per_atom": 0, "cohesive_energy_eV_per_atom": 3.85, "band_gap_eV": 0.86, "gap_is_direct": false, "least_direct_gap_eV": 0.96, "density_g_per_cm3": 6.67, "volume_Å3_per_atom": 19.02, "magnetic_order": "none", "formation_energy_with_spin_orbit_eV_per_atom": -0.55, "band_gap_with_spin_orbit_eV": 0.87, "least_direct_gap_with_spin_orbit_eV": 0.91, "dimensions_of_bonding": 3, "is_polar": false, "nearest_neighbours_Å": {"Rh–S": 2.38, "Hg–S": 2.54}, "neighbours": {"Hg": "4 S at 2.54 Å [HgS₄ tetrahedron]", "Rh": "6 S at 2.38 Å [RhS₆ octahedron, angles 81 to 99°]", "S": "3 Rh at 2.38 Å and 1 Hg at 2.54 Å"}, "shortest_distances_of_other_pairs_Å": {"Rh–Rh": 3.61}, "lowest_mixture_of_other_formulas": [{"formula": "Rh2S3", "space_group": "Pbcn", "share_of_atoms": 0.714, "formation_energy_eV_per_atom": -0.626, "structure_is_from": "the Materials Project"}, {"formula": "HgS", "space_group": "P3_221", "share_of_atoms": 0.286, "formation_energy_eV_per_atom": -0.24, "structure_is_from": "the Materials Project"}], "energy_above_that_mixture_meV_per_atom": -26}, "structure": {"origin_choice": 2, "cell": {"a": 10.212}, "sites": [["Hg", "8a", 0.125, 0.125, 0.125], ["Rh", "16d", 0.5, 0.5, 0.5], ["S", "32e", 0.2683, 0.2683, 0.2683]], "relaxed_in": "r²SCAN", "before_relaxation": {"source": "a calculated one, made by putting other elements into a structure from the Materials Project or the Crystallography Open Database and relaxing it with the learned potential PET-OMat", "space_group": "Fd-3m", "origin_choice": 2, "cell": {"a": 10.309}, "sites": [["Hg", "8a", 0.125, 0.125, 0.125], ["Rh", "16d", 0.5, 0.5, 0.5], ["S", "32e", 0.2699, 0.2699, 0.2699]]}}, "notes_on_the_results": {"notes": ["Through its 4 S, Hg shares corners with 12 Rh. Through its 6 S, Rh shares edges with 6 Rh, and corners with 6 Hg.", "The formation energy is relative to solid Hg, fcc Rh and orthorhombic S₈.", "No moments survive from a start with parallel spins.", "The band gap is indirect, from a point near k = (0.61, 0.61, 0) to a point near k = (0.84, 0, 0). The least direct gap lies at a point near k = (0.79, 0, 0). Here k is in the reciprocal axes of the conventional cell.", "Without spin–orbit coupling, a narrow gap in r²SCAN of a compound of Sb, Te, Hg or Tl can be too wide as well as too narrow."]}, "run_times": {"relaxation_and_ground_state": ["The learned potential PET-MAD, first guess at the structure, which DFT may not use (14 atoms): 11 s on 4 vCPUs (AMD EPYC).", "r²SCAN single point, 3 runs (14 atoms): from 4 s (5×5×5 k-mesh) to 12 s (4×4×4 k-mesh, spin-polarised) on 4 vCPUs (Intel Xeon), summing to 20 s.", "r²SCAN relaxation (14 atoms, 4×4×4 k-mesh, 5 steps): 15 s on 4 vCPUs (Intel Xeon Platinum 8488C).", "r²SCAN single point with band energies, 3 runs (14 atoms, 5×5×5 k-mesh): from 6 s (bands at 13 k-points) to 19 s (bands at 23 k-points) on 4 vCPUs, summing to 41 s.", "r²SCAN+SOC single point with band energies (14 atoms, 4×4×4 k-mesh, bands at 12 k-points): 24 s on 4 vCPUs (Intel Xeon 6975P-C).", "Together these used 7.4 vCPU-minutes."]}}